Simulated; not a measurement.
{"formula": "Zr6VAs2", "space_group": "P-62m", "property": "orbital make-up of the electronic states", "method": {"name": "r²SCAN, with Löwdin's projections of the states", "program": "our DFT code", "known_error": "In our tests on 61 crystals, our DFT code and VASP agreed within 0.05 eV on a centre and 1 point on a share nine times in ten, but another choice of orbitals often changes a share by 10 to 60% of itself, and typically moves a centre by 0.1 eV, or by 0.3 for an early metal's d and 0.7 for a metal's p."}, "notes": ["Our DFT code projects the states on free atoms' orbitals, made orthogonal by Löwdin's method, and our own script averages over energy, so counts and shares are approximate.", "A shell's centre is the mean energy of the middle 80% of its filled states, over all its element's atoms, and its marks are the means around their 10% and 90% points. Its count includes its share of the bonds, so a formally empty shell has one too.", "Energies are from the Fermi level, and states are counted down to −17 eV. A shell may have gaps between its marks, so its centre is a mean and needn't be a level. Weight in a distant band can pull a mark far out, and the centre too.", "Densities of states are of both spins, and are converged to about 5%, except beside narrow peaks and in dips. Those at the Fermi level are averaged over about 0.1 eV, so beside a steep edge they take in its tail.", "The rest of the states lies in shells that aren't named, such as most elements' outer s, or in no orbital, as between the atoms. Most metals' empty p shells aren't projected on, so their neighbours' counts and shares take in part of that weight."], "caution": "The crystal's structure or ground state is in some doubt; see the notes after the results.", "structure": {"cell": {"a": 7.455, "c": 3.739}, "sites": [["Zr", "3f", 0.4144, 0, 0], ["Zr", "3g", 0.7502, 0, 0.5], ["V", "1a", 0, 0, 0], ["As", "2d", "1/3", "2/3", 0.5]], "relaxed_in": "r²SCAN", "starting_structure": "a calculated one from the Open Quantum Materials Database"}, "values": {"filled_shells": {"Zr 4d": {"electrons_per_atom": 3.1, "centre_eV": -1.75, "lower_mark_eV": -4.4, "upper_mark_eV": -0.4}, "V 3d": {"electrons_per_atom": 4.0, "centre_eV": -1.45, "lower_mark_eV": -2.3, "upper_mark_eV": -0.4}, "As 4s": {"electrons_per_atom": 1.5, "centre_eV": -11.69, "lower_mark_eV": -12.1, "upper_mark_eV": -10.1}, "As 4p": {"electrons_per_atom": 3.8, "centre_eV": -3.86, "lower_mark_eV": -5.1, "upper_mark_eV": -1.8}}, "states_at_the_fermi_level_per_eV_per_atom": 0.77, "mean_states_per_eV_per_atom_in_ranges_from_the_fermi_level": {"−1.5 to 0 eV": 0.93, "−0.3 to 0 eV": 0.72, "0 to 0.3 eV": 0.79, "0 to 1.5 eV": 0.75}, "shares_at_the_fermi_level_percent": {"Zr 4d": 75, "V 3d": 15, "As 4p": 3, "the rest": 6}, "states_at_the_fermi_level_per_eV_per_atom_of_its_element": {"Zr 4d": 0.87, "V 3d": 1.07, "As 4s": 0.005, "As 4p": 0.088}}, "ground_state": {"method": "r²SCAN", "program": "our DFT code", "energy_above_hull_meV_per_atom": 84, "magnetic_order": "antiferromagnetic", "kind_of_order_is_decided_in_this_method": false}, "notes_on_the_results": {"notes": ["Within 1.5 eV of the Fermi level the density of states, per eV and atom and averaged over about 0.1 eV, is highest (1.25) at the lower end of that range. Within 1.5 eV of the Fermi level it is lowest (0.51) at +0.85 eV.", "The remaining notes are on the crystal's structure and ground state.", "The magnetic order is undecided, since the lowest states are too close to rank with confidence. DFT often gives a metal weak moments that the real one lacks, so this one's may not be real."]}, "run_times": {"this_property": ["Our DFT code, r²SCAN single point with density of states, 2 runs (18 atoms, 6×6×6 k-mesh, 10×10×10 k-mesh for the density of states, spin-polarised): 4.6 to 7.4 min each on 16 vCPUs (Intel Xeon)."]}}